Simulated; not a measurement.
{"formula": "Rb3Mg2NpS6", "space_group": "C2/m", "property": "electric field gradients and quadrupole couplings", "method": {"name": "r²SCAN+rVV10", "program": "dft", "known_error": "In our tests on 74 crystals, none a known magnet or with a U, 83 quadrupole couplings lay typically 10% from the measured ones, but small ones can be far off, and in four salts with nearly degenerate d orbitals Fe's Mössbauer splittings were mostly 1.6 to 3 times too large."}, "notes": ["The gradients are for atoms at rest. Vzz is the tensor's principal value of largest size. A coupling is the size of eQVzz/h, for the isotope's tabulated quadrupole moment Q (Stone, IAEA, INDC(NDS)-0833, 2021). A site's number counts its element's sites in the structure's order.", "Spin–orbit coupling is left out, which can move the gradients at and beside Np. In our tests it moved some heavy elements' by next to nothing, and Bi's in Bi₂Se₃ by over half.", "The gradients are those of the magnetic state, whose order, uneven filling of the orbitals or slight distortion can give a site a gradient or an asymmetry that the structure's symmetry forbids. Where it makes a site's atoms differ, the largest is given. An NQR line leaves out the hyperfine field of that order, which would split it.", "The remaining notes are on the crystal's structure and ground state.", "A partly filled 5f shell has several states in r²SCAN, and a calculation can end in one that is up to 0.1 eV per atom above the lowest, with another gap and another ranking of the magnetic orders.", "The ground state's moments on neptunium are the spins alone, without the orbital moments that spin–orbit coupling brings. The real moments on neptunium, and their order, may be quite different, or they may vanish.", "r²SCAN puts the filled 5f levels of neptunium too high and the empty ones too low, so the real gap may be much wider than r²SCAN's.", "r²SCAN+rVV10 can choose the wrong magnetic order, or give one to a crystal that really has none."], "caution": "Some of these results are doubtful; see the notes after them.", "structure": {"cell": {"a": 6.718, "b": 11.708, "c": 7.899, "beta": 106.5}, "sites": [["Rb", "2a", 0, 0, 0], ["Rb", "4g", 0, 0.3293, 0], ["Mg", "4h", 0, 0.1665, 0.5], ["Np", "2d", 0, 0.5, 0.5], ["S", "4i", 0.2334, 0, 0.6881], ["S", "8j", 0.2271, 0.3346, 0.6856]], "relaxed_in": "r²SCAN+rVV10", "starting_structure": "a calculated one from the Alexandria database"}, "values": {"sites": {"Rb1": {"Vzz_1e21_V_per_m2": -8.92, "asymmetry": 0.08, "isotope": "87Rb", "quadrupole_coupling_size_MHz": 28.8, "highest_NQR_line_MHz": 14.4}, "Rb2": {"Vzz_1e21_V_per_m2": -8.96, "asymmetry": 0.05, "isotope": "87Rb", "quadrupole_coupling_size_MHz": 28.9, "highest_NQR_line_MHz": 14.5}, "Mg": {"Vzz_1e21_V_per_m2": 0.22, "asymmetry": 0.43, "Vzz_axis": "at 72° to its shortest bond (to S)", "isotope": "25Mg", "quadrupole_coupling_size_MHz": 1.08, "highest_NQR_line_MHz": 0.313}, "Np": {"Vzz_1e21_V_per_m2": null}, "S1": {"Vzz_1e21_V_per_m2": -0.79, "asymmetry": 0.96, "isotope": "33S", "quadrupole_coupling_size_MHz": 1.32, "highest_NQR_line_MHz": 0.756}, "S2": {"Vzz_1e21_V_per_m2": 1.32, "asymmetry": 0.43, "isotope": "33S", "quadrupole_coupling_size_MHz": 2.22, "highest_NQR_line_MHz": 1.14}}}, "ground_state": {"method": "r²SCAN+rVV10", "program": "dft", "energy_above_hull_meV_per_atom": 53, "magnetic_order": "antiferromagnetic", "kind_of_order_is_decided_in_this_method": false}, "notes_on_the_results": {"notes": ["In 10²¹ V/m², Vzz comes out as +11.4 (asymmetry 0.70) at Np. That isn't given as a value, since the f shell may be partly filled, and this calculation can't be relied on for which of its orbitals are filled.", "Where the asymmetry is near 1, Vzz's sign and axis say little.", "The remaining notes are on the crystal's structure and ground state.", "The magnetic order is undecided, since the lowest states are too close to rank with confidence.", "The gap depends on the order: in r²SCAN+rVV10 and on the same k-points, another state, with a net moment of 2.0 μB per formula unit, has a gap that is 0.17 eV narrower.", "In its magnetic order, a distortion strains the crystal by up to 0.5%, which is averaged out in the structure that is given."]}, "run_times": {"this_property": ["r²SCAN+rVV10 single point with electric field gradients (24 atoms, 90 k-points, spin-polarised): 3.7 min on 16 vCPUs (Intel Xeon)."]}}